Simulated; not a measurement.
{"formula": "BaSnF6", "space_group": "R-3", "property": "point defect", "of": {"defect": "Ni on Sn's site"}, "method": {"name": "HSE06 supercell at one k-point, with the atoms held where r²SCAN left them after a search in PBEsol, and corrected for its size", "program": "VASP 6.6.1, with our DFT code for the band gap and the permittivities, and pydefect 0.10.1 for the correction", "known_error": "Twelve levels of V to Ni in five semiconductors, none an oxide or halide, lay 0.2 eV too near the valence band on average and up to 0.75."}, "notes": ["Charges from +2 to −4 were calculated, in a supercell of 64 atoms whose images lie 9.9 Å apart. There, at one mean-value k-point, away from Γ, VASP relaxed 34 defect structures with PBEsol, and then, with r²SCAN, the best at each charge that the defect held. A relaxation stops, often at its first step in the second functional, once it is predicted to gain under 4 meV more in the first or 8 meV in the second, and that gain is counted. One that runs out of steps may have up to 50 meV left. The size correction (after Kumagai and Oba) uses a static permittivity of 8.5 to 8.6 by axis.", "VASP then ran HSE06 on six of the defect's structures and on the perfect cell, with the atoms held. Those are the states that were stable in r²SCAN or might become so, with any other spin that lay lowest in PBEsol but that neither of the two could hold, and the hybrid hasn't tested any other charge. The valence-band top is the perfect cell's highest level, moved by r²SCAN's step from its k-point to the true top, and the gap of 7.8 eV is HSE06's by our DFT code. These values leave out spin–orbit coupling, which hardly changes the ground state's gap.", "Where Ni has a partly filled d or f shell, its levels are less sure, since its structures and spins come from semilocal functionals, and a hybrid too can misplace such a shell.", "Only the nearest neighbours are listed, so longer bonds may be left out.", "The remaining notes are on the crystal's structure and ground state.", "The gap of a halide in r²SCAN is typically 25 to 35% too narrow, by our tests."], "caution": "Some of these results are doubtful; see the notes after them.", "structure": {"cell": {"a": 7.407, "c": 7.383}, "sites": [["Ba", "3a", 0, 0, 0], ["Sn", "3b", 0, 0, 0.5], ["F", "18f", 0.0669, 0.2346, 0.6657]], "relaxed_in": "r²SCAN", "starting_structure": "a calculated one from the Materials Project"}, "values": {"host_band_gap_eV": 7.85, "stable_charges": [1, 0, -1, -2, -4], "transition_levels": [{"charges": "+1/0", "above_valence_band_eV": 0.02, "below_conduction_band_eV": 7.82}, {"charges": "0/-1", "above_valence_band_eV": 3.41, "below_conduction_band_eV": 4.43}, {"charges": "-1/-2", "above_valence_band_eV": 4.42, "below_conduction_band_eV": 3.43}, {"charges": "-2/-4", "above_valence_band_eV": 7.15, "below_conduction_band_eV": 0.69}]}, "ground_state": {"method": "r²SCAN", "program": "our DFT code", "energy_above_hull_meV_per_atom": 0, "magnetic_order": "none"}, "notes_on_the_results": {"notes": ["As the Fermi level rises through the gap, the defect's charge goes from +1 to 0, then −1, then −2, then −4. (+1/0) lies 0.02 eV above the valence-band top and 7.82 eV below the conduction-band bottom. (0/−1) lies 3.41 eV above the valence-band top and 4.43 eV below the conduction-band bottom. (−1/−2) lies 4.42 eV above the valence-band top and 3.43 eV below the conduction-band bottom. (−2/−4) lies 7.15 eV above the valence-band top and 0.69 eV below the conduction-band bottom. It takes more than one electron at once (negative U), and there the charge −3 lies 0.57 eV higher.", "Counting from the valence-band top, the study from r²SCAN's energies, in the same gap, has (+1/0) at 1.18 eV; (0/−1) at 4.04 eV; (−1/−2) at 4.92 eV; (−2/−4) at 7.16 eV.", "At a charge of −2, with two unpaired electrons and 90% of the atoms' spin on one Ni, it has 6 F at 2.02 Å, where Sn had 6 F at 1.97 Å. At a charge of −1, with one unpaired electron and 82% of the atoms' spin on one Ni, it has 6 F at 1.82 to 2.01 Å, where Sn had 6 F at 1.97 Å. At a charge of −4, with two unpaired electrons and 90% of the atoms' spin on one Ni, it has 6 F at 1.98 to 2.04 Å, where Sn had 6 F at 1.97 Å. At a charge of 0, it has 6 F at 1.80 Å, where Sn had 6 F at 1.97 Å. At a charge of +1, with one unpaired electron and 40% of the atoms' spin on one Ni and two F, it has 6 F at 1.77 Å, where Sn had 6 F at 1.97 Å.", "In r²SCAN another spin lay about as low at a charge of −1. The hybrid may not have been run with that spin, so such a charge may be more stable than it seems here.", "The level (+1/0) lies so near the valence-band top that the charge +1 may not be stable. In the study in r²SCAN, the last hole at a charge of +1 is bound hardly more deeply, if at all, than one that traps itself in the perfect crystal, which gains 1.67 eV with its self-interaction avoided. So it may belong or pass to the host, and that charge may not be stable. In the study in r²SCAN, the last electron at a charge of −4 is bound hardly more deeply, if at all, than one that traps itself in the perfect crystal, which gains 1.26 eV with its self-interaction avoided. So it may belong or pass to the host, and that charge may not be stable. HSE06 often makes so wide a gap too narrow, by a few tenths of an eV or, in the widest, by over 2 eV, so levels may lie further from one edge or both than is given, and one just inside the true gap may be missed."]}, "run_times": {"this_property": ["Our DFT code, r²SCAN single point (8 atoms, 81 k-points): 6 s on 4 vCPUs (AMD EPYC).", "Our DFT code, HSE06 single point (8 atoms, 54 k-points): 15 s on 16 vCPUs (AMD EPYC).", "Our DFT code, r²SCAN single point with band energies (8 atoms, 160 k-points, bands at 4 k-points): 7 s on 4 vCPUs (AMD EPYC).", "Our DFT code, r²SCAN DFPT Γ-point phonons, permittivity and Born charges with their ground state (8 atoms, 81 k-points, further k-points of its own for the field's response): 13 s on 16 vCPUs (AMD EPYC).", "pydefect, finite-size charge corrections, 41 runs: 2 to 5 s each on 4 vCPUs, summing to 95 s.", "Its runs, timed or not, include those on the perfect crystal, and the semilocal search for the defect's structures."]}}